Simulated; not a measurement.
{"formula": "La2YInO6", "space_group": "P2_1/c", "property": "relaxed structure and formation energy", "method": {"name": "r²SCAN", "program": "dft", "known_error": "On oxides and halides in our tests, it missed measured formation enthalpies by 0.07 eV per atom and volumes by 1% on average. Its competing phases and elements may have used any of our builds. Put on one zero, their energies agreed within 0.13 meV per atom in nine of ten, but about one magnetic run in fifty ended in another state."}, "notes": ["A learned potential took the relaxation's first steps, and DFT finished it. No distortion of lower symmetry was looked for, except any that an order of spins or orbitals brings, so the crystal may be unstable against one.", "The hull is built from a list of measured and predicted phases of these elements, in the same method. Most of those were relaxed by a learned potential and then loosely by DFT, which in a few left the potential's cell as it was.", "In our tests the cohesive energies of 22 transition metals missed by 0.4 eV per atom on average, and a compound carries its elements' errors in proportion.", "A label such as O1 counts that element's sites, in the structure's order.", "Our list of phases has no other structure of this formula, so none was compared.", "The gap in r²SCAN is typically 20 to 30% too narrow, by our tests."], "values": {"formation_energy_eV_per_atom": -3.275, "energy_above_hull_meV_per_atom": 13, "cohesive_energy_eV_per_atom": 6.42, "band_gap_eV": 4.71, "gap_is_direct": false, "least_direct_gap_eV": 4.96, "density_g_per_cm3": 6.54, "volume_Å3_per_atom": 14.66, "magnetic_order": "none", "dimensions_of_bonding": 3, "is_polar": false, "nearest_neighbours_Å": {"In–O": 2.16, "Y–O": 2.23, "La–O": 2.37}, "neighbours": {"La": "8 O at 2.37 to 3.06 Å [1 more O at 3.57 Å]", "Y": "6 O (2 at 2.23, 2 at 2.24 and 2 at 2.26 Å) [YO₆ octahedron, angles 87 to 93°]", "In": "6 O (2 at 2.16, 2 at 2.18 and 2 at 2.21 Å) [InO₆ octahedron]", "O1": "1 In at 2.21 Å, 1 Y at 2.26 Å and 2 La at 2.37 and 2.52 Å", "O2": "1 In at 2.16 Å, 1 Y at 2.24 Å and 3 La (1 at 2.40, 1 at 2.74 and 1 at 3.06 Å)", "O3": "1 In at 2.18 Å, 1 Y at 2.23 Å and 3 La (1 at 2.40, 1 at 2.75 and 1 at 3.02 Å)"}, "shortest_distances_of_other_pairs_Å": {"La–In": 3.41, "La–Y": 3.42}, "lowest_mixture_of_other_formulas": [{"formula": "LaInO3", "space_group": "Pnma", "share_of_atoms": 0.5, "formation_energy_eV_per_atom": -2.798, "structure_is_from": "the Materials Project"}, {"formula": "La2O3", "space_group": "P-3m1", "share_of_atoms": 0.25, "formation_energy_eV_per_atom": -3.683, "structure_is_from": "the Materials Project"}, {"formula": "Y2O3", "space_group": "Ia-3", "share_of_atoms": 0.25, "formation_energy_eV_per_atom": -3.871, "structure_is_from": "the Materials Project"}], "energy_above_that_mixture_meV_per_atom": 13}, "structure": {"cell": {"a": 5.806, "b": 6.017, "c": 10.169, "beta": 124.36}, "sites": [["La", "4e", 0.2668, 0.0516, 0.7508], ["Y", "2a", 0, 0, 0], ["In", "2d", 0.5, 0, 0.5], ["O", "4e", 0.1321, 0.0521, 0.254], ["O", "4e", 0.2645, 0.6943, 0.0646], ["O", "4e", 0.3742, 0.1995, 0.0643]], "relaxed_in": "r²SCAN", "before_relaxation": {"source": "a calculated one from the Alexandria database", "space_group": "P2_1/c", "cell": {"a": 5.839, "b": 6.055, "c": 10.262, "beta": 124.11}, "sites": [["La", "4e", 0.2684, 0.0512, 0.7515], ["Y", "2a", 0, 0, 0], ["In", "2d", 0.5, 0, 0.5], ["O", "4e", 0.126, 0.0567, 0.253], ["O", "4e", 0.2675, 0.6945, 0.0682], ["O", "4e", 0.3768, 0.1985, 0.0664]]}}, "notes_on_the_results": {"notes": ["Through its 8 O, La shares faces with 1 Y and 1 In, edges with 4 La, 2 Y and 2 In, and corners with 6 La, 1 Y and 1 In. Through its 6 O, Y shares faces with 2 La, edges with 4 La, and corners with 2 La and 6 In. Through its 6 O, In shares faces with 2 La, edges with 4 La, and corners with 2 La and 6 Y.", "The formation energy is relative to double hcp La, hcp Y (ferromagnetic in r²SCAN, unlike the real metal; the moments lower that metal by about 40 meV per Y atom), tetragonal In and O₂ molecules.", "No moments survive from a start with parallel spins.", "The band gap is indirect, from the zone-boundary point k = (0.5, 0, 0) to Γ. The least direct gap lies at the zone-boundary point k = (0.5, 0, 0). Here k is in the reciprocal axes of the conventional cell."]}, "run_times": {"relaxation_and_ground_state": ["The learned potential PET-MAD, first guess at the structure, which DFT may not use (20 atoms): 12 s on 4 vCPUs (AMD EPYC).", "r²SCAN single point (20 atoms, 36 k-points, spin-polarised): 23 s on 4 vCPUs (AMD EPYC).", "r²SCAN single point (20 atoms, 140 k-points): 9 s on 16 vCPUs (AMD EPYC).", "r²SCAN relaxation (20 atoms, 36 k-points, 4 steps): 8 s on 16 vCPUs (AMD EPYC).", "r²SCAN single point with band energies (20 atoms, 36 k-points, bands at 97 k-points): 13 s on 16 vCPUs (AMD EPYC).", "r²SCAN single point with band energies (20 atoms, 36 k-points, bands at 21 k-points): 21 s on 4 vCPUs (AMD EPYC).", "Together these used 12 vCPU-minutes."]}}